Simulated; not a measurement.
{"formula": "Mg6Se5S", "space_group": "C2/m", "property": "elastic stiffness", "method": {"name": "r²SCAN, from the stresses under strains of about 1% with the atoms relaxed, at 0 K", "program": "dft", "known_error": "In our tests of r²SCAN on semiconductors and insulators without moments, the bulk modulus was typically 6% from the measured one (167 crystals), and the shear modulus 4%, mostly too high (57)."}, "notes": ["The constants are the independent ones, in Voigt's notation, with x along a and y in the plane of a and b.", "The first three moduli are a polycrystal's, as Hill's means of Reuss's and Voigt's bounds, and they give the sound speeds and the Debye temperature. The hydrostatic bulk modulus is a single crystal's, in the limit of zero pressure. The minimum conductivity is Cahill's estimate of what vibrations alone would carry in the same solid fully disordered, at high temperature, and isn't the crystal's.", "An elastically stable crystal can still have unstable vibrations.", "The remaining notes are on the crystal's structure and ground state.", "The gap in r²SCAN is typically 20 to 30% too narrow, by our tests."], "values": {"bulk_modulus_GPa": 68.0, "shear_modulus_GPa": 47.9, "young_modulus_GPa": 116, "poisson_ratio": 0.21, "elastically_stable": true, "elastic_constants_GPa": {"C11": 133, "C12": 36.4, "C13": 34.6, "C22": 133, "C23": 34.6, "C33": 135, "C44": 46.6, "C55": 46.7, "C66": 48.2, "C15": 2.4, "C25": -2.6, "C35": 0.0, "C46": -2.6}, "density_g_per_cm3": 3.96, "hydrostatic_bulk_modulus_GPa": 68.0, "bulk_modulus_bounds_GPa": [68.0, 68.0], "shear_modulus_bounds_GPa": [47.9, 48.0], "universal_anisotropy_index": 0.01, "bulk_over_shear_modulus": 1.42, "young_moduli_along_x_y_z_GPa": [118, 118, 121], "linear_compressibilities_along_x_y_z_per_TPa": [4.9, 4.91, 4.89], "longitudinal_sound_speed_km_per_s": 5.77, "transverse_sound_speed_km_per_s": 3.48, "mean_sound_speed_km_per_s": 3.85, "debye_temperature_K": 422, "minimum_lattice_thermal_conductivity_W_per_m_K": 0.96}, "structure": {"cell": {"a": 6.65, "b": 11.519, "c": 6.648, "beta": 109.47}, "sites": [["Mg", "4i", 0.2573, 0, 0.7463], ["Mg", "8j", 0.2447, 0.3375, 0.7469], ["Se", "2a", 0, 0, 0], ["Se", "4g", 0, 0.3331, 0], ["Se", "4h", 0, 0.1669, 0.5], ["S", "2d", 0, 0.5, 0.5]], "relaxed_in": "r²SCAN", "starting_structure": "a calculated one from the Alexandria database"}, "ground_state": {"method": "r²SCAN", "program": "dft", "energy_above_hull_meV_per_atom": 16, "magnetic_order": "none"}, "run_times": {"this_property": ["r²SCAN relaxation in a fixed cell for the elastic constants, 8 runs (12 atoms, 100 k-points): from 6 s (2 steps) to 15 s (3 steps) on 16 vCPUs (AMD EPYC), summing to 70 s."]}}